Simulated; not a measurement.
{"formula": "CaMg14FeO16", "space_group": "Pmmm", "property": "electronic permittivity and Born charges", "method": {"name": "HSE06 perturbation theory, with the ions held, on the structure from r²SCAN+U (U = 2.5 eV on Fe), in its magnetic order", "program": "dft", "known_error": "In our tests of HSE06 on 15 magnetic insulators, beside four in which it gave no value or didn't finish, the electronic permittivity was typically 6% from the measured one, and no crystal's mean error was much over 10%, except in two compounds of Eu, whose values were 20 and 51% too high."}, "notes": ["The indices and the reflectance, at normal incidence, hold well below the gap and above the vibrations, and the polarisability is by Clausius and Mossotti's relation. A single permittivity is a mean over directions, and the single index and the reflectance follow from the mean electronic permittivity. The principal indices are listed lowest first, and the birefringence is their spread.", "Tensors have x along a and y in the plane of a and b, and a Born tensor is that of the atom at its site's listed position, with a row for each direction of the field. An element's sites are numbered in the structure's order.", "The structure's stability wasn't tested in HSE06.", "The remaining notes are on the crystal's structure and ground state.", "In our tests on oxides, the gap in r²SCAN with a U missed measured ones by 0.5 eV on average, and was about as often too wide as too narrow.", "r²SCAN+U can choose the wrong magnetic order, or give one to a crystal that really has none."], "caution": "Some of these results are doubtful; see the notes after them.", "structure": {"cell": {"a": 4.289, "b": 8.482, "c": 8.532}, "sites": [["Ca", "1a", 0, 0, 0], ["Mg", "1c", 0, 0, 0.5], ["Mg", "1g", 0, 0.5, 0.5], ["Mg", "2o", 0.5, 0.2558, 0], ["Mg", "2p", 0.5, 0.2513, 0.5], ["Mg", "2s", 0.5, 0, 0.2561], ["Mg", "2t", 0.5, 0.5, 0.2502], ["Mg", "4u", 0, 0.2536, 0.2552], ["Fe", "1e", 0, 0.5, 0], ["O", "1b", 0.5, 0, 0], ["O", "1d", 0.5, 0, 0.5], ["O", "1f", 0.5, 0.5, 0], ["O", "1h", 0.5, 0.5, 0.5], ["O", "2m", 0, 0.2622, 0], ["O", "2n", 0, 0.2511, 0.5], ["O", "2q", 0, 0, 0.2635], ["O", "2r", 0, 0.5, 0.2601], ["O", "4v", 0.5, 0.25, 0.2495]], "relaxed_in": "r²SCAN+U (U = 2.5 eV on Fe)", "starting_structure": "a calculated one from the Materials Project"}, "values": {"electronic_permittivity": 3.14, "refractive_index": 1.77, "principal_refractive_indices": [1.763, 1.769, 1.779], "birefringence": 0.016, "reflectance_below_the_gap": 0.077, "electronic_polarisability_Å3_per_formula_unit": 30.8, "electronic_permittivity_tensor": [[3.17, 0, 0], [0, 3.13, 0], [0, 0, 3.11]], "born_charges_e": [{"site": "Ca", "mean": 2.35, "tensor": [[2.45, 0, 0], [0, 2.4, 0], [0, 0, 2.2]]}, {"site": "Mg1", "mean": 2.0, "tensor": [[2.0, 0, 0], [0, 2.0, 0], [0, 0, 2.02]]}, {"site": "Mg2", "mean": 2.03, "tensor": [[2.0, 0, 0], [0, 1.97, 0], [0, 0, 2.11]]}, {"site": "Mg3", "mean": 2.01, "tensor": [[2.04, 0, 0], [0, 2.03, 0], [0, 0, 1.94]]}, {"site": "Mg4", "mean": 2.04, "tensor": [[2.03, 0, 0], [0, 2.02, 0], [0, 0, 2.07]]}, {"site": "Mg5", "mean": 2.02, "tensor": [[2.03, 0, 0], [0, 2.01, 0], [0, 0, 2.02]]}, {"site": "Mg6", "mean": 2.04, "tensor": [[2.07, 0, 0], [0, 1.98, 0], [0, 0, 2.06]]}, {"site": "Mg7", "mean": 2.02, "tensor": [[2.01, 0, 0], [0, 2.03, -0.06], [0, -0.05, 2.03]]}, {"site": "Fe", "mean": 2.08, "tensor": [[2.01, 0, 0], [0, 2.41, 0], [0, 0, 1.82]]}, {"site": "O1", "mean": -2.16, "tensor": [[-2.47, 0, 0], [0, -2.06, 0], [0, 0, -1.95]]}, {"site": "O2", "mean": -2.02, "tensor": [[-2.01, 0, 0], [0, -2.01, 0], [0, 0, -2.05]]}, {"site": "O3", "mean": -2.02, "tensor": [[-2.51, 0, 0], [0, -1.88, 0], [0, 0, -1.67]]}, {"site": "O4", "mean": -2.04, "tensor": [[-2.02, 0, 0], [0, -1.99, 0], [0, 0, -2.11]]}, {"site": "O5", "mean": -2.11, "tensor": [[-1.94, 0, 0], [0, -2.51, 0], [0, 0, -1.86]]}, {"site": "O6", "mean": -2.03, "tensor": [[-2.01, 0, 0], [0, -2.01, 0], [0, 0, -2.08]]}, {"site": "O7", "mean": -2.06, "tensor": [[-2.01, 0, 0], [0, -2.03, 0], [0, 0, -2.13]]}, {"site": "O8", "mean": -2.02, "tensor": [[-1.9, 0, 0], [0, -1.94, 0], [0, 0, -2.23]]}, {"site": "O9", "mean": -2.02, "tensor": [[-2.02, 0, 0], [0, -2.01, 0.02], [0, 0.01, -2.02]]}]}, "ground_state": {"method": "r²SCAN+U", "program": "dft", "energy_above_hull_meV_per_atom": 42, "magnetic_order": "antiferromagnetic"}, "notes_on_the_results": {"notes": ["Those differ slightly, which adds to the error of any difference between the runs, and can by itself fail a check.", "The field's k-mesh was a little too coarse. So HSE06's response is corrected by half of the change that PBEsol+U shows from that mesh to a converged one, since HSE06's electronic permittivity changed by about that share in our tests. Uncorrected, the mean electronic permittivity is 3.11.", "The remaining notes are on the crystal's structure and ground state.", "The lowest calculated mixture of competing phases rests on the fitted energy of Fe, with which that metal's compounds are usually off by 0.1 eV for each of its atoms, and seldom by over 0.3. Alloys and other metal-rich compounds of Fe are left out in r²SCAN+U, and one of them might lower the mixture."]}, "run_times": {"this_property": ["HSE06 single point (64 atoms, 4 k-points, spin-polarised): 4.7 min on 16 vCPUs (AMD EPYC).", "HSE06 DFPT permittivity and Born charges with their ground state (64 atoms, 4 k-points, spin-polarised): 40 min on 32 vCPUs (Intel Xeon).", "PBEsol+U single point, 2 runs (64 atoms, 3×3×3 k-mesh, spin-polarised): 27 to 44 s each on 4 vCPUs.", "PBEsol+U single point (64 atoms, 81 k-points, spin-polarised): 45 s on 16 vCPUs (Intel Xeon).", "PBEsol+U search for the lowest filling of the orbitals (64 atoms, 9 k-points, spin-polarised, light settings): 31 s on one H100 GPU.", "PBEsol+U single point with band energies, 2 runs (64 atoms, 81 k-points, spin-polarised): 52 s (bands at 33 k-points) and 56 s (bands at 8 k-points) on 16 vCPUs.", "PBEsol+U DFPT permittivity and Born charges with their ground state (64 atoms, 4 k-points, spin-polarised): 4.0 min on 16 vCPUs (Intel Xeon).", "PBEsol+U DFPT permittivity and Born charges with their ground state (64 atoms, 32 k-points, further k-points of its own for the field's response, spin-polarised): 3.2 min on 16 vCPUs (AMD EPYC).", "Together these used 25 vCPU-hours and 31 s of an H100."]}}